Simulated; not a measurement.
{"formula": "Ti3PdC", "space_group": "C2/m", "property": "plasma frequency and Fermi velocity", "method": {"name": "r²SCAN", "program": "The DFT code and BoltzTraP2 26.3.1", "known_error": "In our tests on 28 metals, its plasma frequencies missed the measured ones by 13% in the median and were mostly too high, most of all in the magnets Fe and FeSn, at 1.7 and 2.6 times the measured."}, "notes": ["BoltzTraP2 interpolated the bands from 1079 irreducible k-points. The sums over the Fermi surface are at 300 K, without spin–orbit coupling. The plasma frequency is Drude's, unscreened. All electrons are taken to have one mean free path λ, which isn't calculated. Correlations that make electrons heavier are left out.", "These are the figures of the magnetic order that is given, and can change much with that order."], "caution": "The crystal's structure or ground state is in some doubt; see the notes after the results.", "values": {"plasma_frequency_eV": 2.12, "rms_fermi_velocity_1e5_m_per_s": 1.82, "resistivity_times_mean_free_path_1e-16_ohm_m2": 21.9, "lowest_plasma_frequency_eV": 1.94, "highest_plasma_frequency_eV": 2.24, "resistivity_times_mean_free_path_along_best_axis_1e-16_ohm_m2": 19.3, "resistivity_times_mean_free_path_along_worst_axis_1e-16_ohm_m2": 26.3, "spin_polarisation_of_current_percent": 1}, "structure": {"cell": {"a": 9.767, "b": 4.248, "c": 7.451, "beta": 114.28}, "sites": [["Ti", "4i", 0.1096, 0, 0.1967], ["Ti", "4i", 0.1402, 0, 0.6585], ["Ti", "4i", 0.3615, 0, 0.0716], ["Pd", "4i", 0.3724, 0, 0.5544], ["C", "4i", 0.1216, 0, 0.9245]], "relaxed_in": "r²SCAN", "starting_structure": "a calculated one from the Alexandria database"}, "ground_state": {"method": "r²SCAN", "program": "dft", "energy_above_hull_meV_per_atom": 58, "magnetic_order": "ferromagnetic", "kind_of_order_is_decided_in_this_method": false}, "notes_on_the_results": {"notes": ["The plasma frequency is 2.24 eV at 6° from [10−1], 2.16 along b and 1.94 at 22° from the normal to the ab plane, with a root mean square of 2.12.", "The resistivity times λ is 19.3 × 10⁻¹⁶ Ω m² at 18° from a, 21.2 along b and 26.3 at 18° from the normal to the ab plane, with a harmonic mean of 21.9.", "The mean plasma frequency is 1.50 eV for the majority spin and 1.49 eV for the minority spin, which add in squares. In these sums the two spins have 0.35 and 0.38 states per eV and atom, with root-mean-square velocities of 1.86 and 1.79 × 10⁵ m/s. With one relaxation time, the current's spin polarisation is 1%, in favour of the majority spin.", "The remaining notes are on the crystal's structure and ground state.", "The magnetic order is undecided, since the lowest states are too close to rank with confidence. DFT often gives a metal weak moments that the real one lacks, so this one's may not be real."]}, "run_times": {"this_property": ["r²SCAN single point with band energies, 6 runs (10 atoms, 720 k-points, spin-polarised): from 53 s (bands at 320 k-points) to 67 s (bands at 539 k-points) on 16 vCPUs (Intel Xeon), summing to 6.0 min.", "BoltzTraP2, band interpolation and Boltzmann transport, 3 runs (10 atoms): from 4 s (12 bands, 164 irreducible k-points) to 8 s (14 bands, 1,079 irreducible k-points) on 4 vCPUs (AMD EPYC), summing to 17 s.", "Together these used 97 vCPU-minutes."]}}